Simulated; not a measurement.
{"fragment": "SiHN(C(CH3)(NCH(CH3)2))(CH(CH3)2)", "formula": "SiC8H18N2", "face": "CoSi(100)", "about": "Part of a network of reactions for the thermal atomic layer deposition of CoSi on itself. The slab was cut from the crystal at rev-vdW-DF2's lattice (a = 4.419 Å), and is 7.5 Å thick, with its lowest 50% of atoms held and Co and Si outermost. In rev-vdW-DF2 it had the lowest surface energy, by only 1 to 3%, of 29 endings of 6 low-index faces that aren't polar, each in its smallest cell, at chemical potentials midway between those of the film's equilibria with its two neighbouring solids. In rev-vdW-DF2's tests of this slab with Cl, CO and an adatom, a finer k-mesh than the energies' moved an energy of adsorption by up to 0.008 eV (0.5%), a wider cell (where the site was the same) by 0.005 eV (0.3%), and more held layers by 0.01 eV (0.7%), where the percentages are of those energies' mean size. The clean slab has no moment in rev-vdW-DF2, but r²SCAN+rVV10 has a magnetic state that is 20 meV an atom lower, which isn't used.", "method": "Plane-wave PAW DFT. rev-vdW-DF2 made the structures and vibrations, from starts that learned potentials proposed, and r²SCAN+rVV10, optB88-vdW and RPBE are single points on those structures. optB88-vdW is close kin to rev-vdW-DF2, so their agreement shows little, and RPBE has no dispersion, so it binds large fragments too weakly. A star marks what is adsorbed. Each fragment is alone in its cell on a clean face, where a film that grows is crowded and rough. Energies are electronic, with no zero-point energy unless they say so. The slab is Co64Si64, with its lowest 64 atoms held, in a cell of 1.56 nm² by 25 Å, with a dipole correction. Its k-mesh is 2×2 shifted for structures and 2×2 shifted for energies, which are extrapolated from a Gaussian smearing of 0.2 eV. Each energy had a search for lower electronic states. rev-vdW-DF2's also tested for a magnet, and the other methods have spin only where it found one. Free molecules and solids were relaxed in rev-vdW-DF2 too, in cells and meshes of their own, and each method has one cutoff for them and the slab. Atoms count as bonded within 1.22 times the sum of their covalent radii plus 0.1 Å, and hollows of different stacking aren't told apart. Wavenumbers are with the slab held still, so by the reduced mass the stretch of a bond to one of its atoms is too low, by up to about half where that atom is much the lighter.", "search": "The learned potential PET-MAD relaxed 112 starts, which were made by docking it at random sites. It then tried 96 changes to the lowest. Another learned potential relaxed 144 more starts. DFT relaxed 4 of the proposed structures.", "known_errors": ["Against 9 binding energies of H, O and small molecules on Ru, Rh and Ir, derived from measurements, the mean absolute error was 0.33 eV (29% of the mean size) in rev-vdW-DF2, 0.49 (43%) in r²SCAN+rVV10, 0.33 (29%) in optB88-vdW and 0.29 (25%) in RPBE. In rev-vdW-DF2, all of them were too strong. RPBE's error is mostly that of NH₃ and two alkanes, which it binds too weakly or not at all. In rev-vdW-DF2, 7 differences between them of over 0.2 eV (0.61 on average) were 25% off, and 100% had the right sign. So rev-vdW-DF2 missed our pass mark (0.2 eV and 25%, with differences under 50% off and 85% right in sign). Trends between faces are barely tested. No measured case had a halogen, a precursor or a large ligand, or was on Mo or a compound.", "A random 75 early fragments were searched again, about three times as hard and from another seed. In rev-vdW-DF2 that found a state over 0.1 eV lower (3% of a mean formation energy) in 6 of them, by at most 0.8 eV. The larger ones among them had had about 50 to 65 starts on PET-MAD, where later ones have 112."], "first_starts_that_became_something_else_on_PET-MAD": {"[CH3][CH]([CH3])[N]1[SiH]2[N]([CH]([CH3])[CH3])[C]12[CH3]*": 24, "SiN(C(CH3)(NCH(CH3)2))(CH(CH3)2)* + H*": 4, "cyclo[C(CH3)(NCH(CH3)2)N(CH(CH3)2)SiH]*": 1, "cyclo[C(CH3)N(CH(CH3)2)SiHN(CH(CH3)2)]*": 1, "others": 2}, "formation_energy_eV": {"reaction": "8 CH4(g) + 2 NH3(g) + SiH4(g) → SiHN(C(CH3)(NCH(CH3)2))(CH(CH3)2)* + 12 H2(g)", "rev-vdW-DF2": 4.38, "r²SCAN+rVV10": 5.05, "optB88-vdW": 4.36, "RPBE": 8.25, "range": "3.89 eV, 71% of their mean size (0.69 eV without RPBE)", "signs": "agree"}, "in_rev-vdW-DF2": {"bonded": "N to 1 Co; N to 1 Si; Si to 2 Co and 2 Si", "bonds_to_the_slab_Å": {"N6–Co(s)": [1.97], "N17–Si(s)": [2.02], "Si18–Co(s)": [2.15, 2.36], "Si18–Si(s)": [2.49, 2.74]}, "own_bonds_Å": {"C1–C5": 1.5, "C5–N6": 1.3, "N6–C7": 1.5, "C7–C9": 1.53, "C7–C13": 1.53, "C5–N17": 1.43, "N17–Si18": 1.98, "Si18–H19": 1.5, "N17–C20": 1.52, "C20–C22": 1.53, "C20–C26": 1.53}, "bader_charge_e": -0.09, "bader_charges_e": {"C1": 0.03, "C5": 0.93, "N6": -1.09, "C7": 0.3, "C9": 0.02, "C13": 0.01, "N17": -1.43, "Si18": 1.33, "C20": 0.28, "C22": 0.02, "C26": 0.01}, "work_function_eV": {"clean": 4.79, "with_it": 3.73}, "d_band_centre_of_the_bonded_atoms_when_clean_eV": -1.15, "largest_move_of_a_slab_atom_Å": 0.18, "wavenumbers_cm-1": "50 65 69 82 93 130 148 162 167 169 185 192 208 219 234 248 278 298 326 338 378 379 416 423 442 482 531 561 593 694 736 762 783 857 890 901 905 930 935 966 999 1012 1104 1112 1122 1123 1146 1153 1202 1287 1328 1346 1348 1352 1358 1370 1373 1382 1415 1419 1423 1429 1437 1442 1443 1448 1453 1463 1560 2066 2907 2924 2931 2935 2938 2945 2958 2991 2998 3001 3003 3010 3015 3022 3032 3039 3136", "poses_and_their_eV_above_it_on_the_structures_mesh": [["N to 1 Co; N to 1 Si; Si to 2 Co and 2 Si", 0.0], ["N to 1 Co; Si to 3 Co and 2 Si; H to 1 Co", 0.08], ["N to 1 Co and 1 Si; Si to 2 Co and 3 Si", 0.21], ["N to 1 Co; N to 1 Si; Si to 2 Co and 3 Si", 0.29]], "structure_Å": "C1 0.00 0.00 4.24; H2 -0.37 0.92 4.68; H3 -0.49 -0.84 4.74; H4 1.08 -0.08 4.44; C5 -0.23 -0.06 2.75; N6 -0.71 0.91 2.02; C7 -1.04 2.24 2.63; H8 -1.30 2.85 1.75; C9 -2.31 2.20 3.48; H10 -3.12 1.70 2.93; H11 -2.18 1.68 4.45; H12 -2.63 3.23 3.69; C13 0.16 2.97 3.25; H14 1.04 2.88 2.60; H15 0.44 2.62 4.26; H16 -0.09 4.04 3.33; N17 0.25 -1.22 2.09; Si18 2.05 -0.82 1.38; H19 2.67 -0.10 2.55; C20 0.07 -2.58 2.76; H21 0.28 -3.27 1.92; C22 1.09 -2.93 3.83; H23 1.03 -4.02 4.01; H24 0.93 -2.43 4.79; H25 2.12 -2.72 3.49; C26 -1.38 -2.80 3.17; H27 -2.07 -2.50 2.37; H28 -1.66 -2.27 4.09; H29 -1.54 -3.88 3.35; Co(s) -0.91 0.81 0.07; Si(s) -0.02 -1.34 0.09; Co(s) 1.63 0.14 -0.72; Si(s) 3.85 -0.75 -0.68; Co(s) 2.37 -2.36 -0.08"}, "run_times": ["a search for a fragment's poses with the learned potential PET-MAD (157 atoms): 1,870 s on 16 vCPUs (AMD EPYC).", "relaxations with a learned potential, and not DFT (157 atoms): 60 s on one shared H100.", "rev-vdW-DF2 relaxation of a slab, 5 runs (128 to 157 atoms): 64 to 1,662 s each on 16 vCPUs (AMD EPYC, Intel Xeon).", "rev-vdW-DF2 single point on a slab, with a search for lower electronic states, 4 runs (128 to 157 atoms): 55 to 2,145 s each on 16 vCPUs (AMD EPYC, Intel Xeon).", "r²SCAN+rVV10 single point on a slab, with a search for lower electronic states, 2 runs (128 to 157 atoms): 196 to 335 s each on 16 vCPUs (AMD EPYC).", "optB88-vdW single point on a slab, with a search for lower electronic states, 2 runs (128 to 157 atoms): 63 to 122 s each on 16 vCPUs (AMD EPYC, Intel Xeon).", "RPBE single point on a slab, with a search for lower electronic states, 2 runs (128 to 157 atoms): 44 to 75 s each on 16 vCPUs (AMD EPYC).", "rev-vdW-DF2 force constants of an adsorbate by finite differences in the DFT code, 5 runs (157 atoms): 881 to 2,299 s each on 16 vCPUs (AMD EPYC)."]}